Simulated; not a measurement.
{"property": "adsorption energy", "adsorbate": "HCl", "adsorbate_name": "hydrogen chloride", "adsorbate_formula": "HCl", "surface": "bare bixbyite In₂O₃(111)", "series": ["Adsorption of the hydrides of Si, P, S and Cl on bare bixbyite In₂O₃(111), changing the element", "Adsorption of the hydrogen halides on bare bixbyite In₂O₃(111), changing the halogen", "Adsorption of chlorinating gases on bare bixbyite In₂O₃(111), changing the gas", "Adsorption of HCl on bare oxides, changing the oxide", "Adsorption of HCl on bixbyite In₂O₃(111), changing how the surface is ended"], "definition": "The energy of the slab with one adsorbate, less those of the relaxed clean slab and the free adsorbate, so that a negative one means binding. It has no zero-point, thermal or spin–orbit term.", "method": "Plane-wave PAW DFT, with a dipole correction and Gaussian smearing of 0.01 eV, extrapolated to none. r²SCAN+rVV10 relaxed the slabs at a cutoff of 570 eV with the Γ point. rev-vdW-DF2, RPBE-D3, HSE06-D3 and ωB97M-V are self-consistent single points on those structures, at 510 eV (570 for ωB97M-V). D3 is the dftd3 library's, with zero damping for RPBE and Becke–Johnson damping for HSE06. The free adsorbate is in a box, at Γ. The DFT code's cutoffs are the middle of a smooth edge, and its single points have its search for lower electronic states. The slab's runs have no spin, and that with the adsorbate was tested for a magnetic state.", "slab": "The slab was cut from the bulk crystal, with 3 trilayers, of which the lowest is held. Its back is bare and relaxed. Its cell has 72 O and 48 In, and one adsorbate on one side, which is 0.56 per nm².", "search": "The learned potential PET-MAD with D3 proposed poses from 80 starts and 24 further moves, and a second search proposed other sites for a product. DFT took a few steps in 18 trials, and went on to relax 6. The search was for the whole molecule, and didn't look for its reactions, whose products may lie much lower. Starts were put in contact, so a barrier may lie between the gas and a structure here.", "known_errors": "Against 25 measured energies of small molecules on bare MgO, TiO₂ and ZnO, r²SCAN+rVV10 passed our check. It missed them by 0.12 eV on average (20% of their mean), always binding too strongly, and changes between like cases by 0.08 eV (23%). The other methods' errors in the energies were 9% in rev-vdW-DF2, 17% in RPBE-D3, 24% in HSE06-D3 and 19% in ωB97M-V. None of those adsorbates had Cl, so this case counts as unchecked. In 76 adsorptions of molecules on silicon and, less often, its oxide and nitride, mostly weak ones, the mean differences from our values corrected to CCSD(T) were 8% (0.05 eV) for r²SCAN+rVV10, 10% for rev-vdW-DF2, 12% for ωB97M-V, 15% for RPBE-D3 and 17% for HSE06-D3. In 70 random cases, two searches that were at least as thorough as this one differed by over 0.05 eV in five (by up to 1.2 eV, or about 50%), and in a sixth only one of them found a minimum with the molecule whole. So a lower structure is missed in a few per cent or more. In 25 cases, 1.3 to 2 times the area moved the energy by 0.02 eV on average (1%), and 0.19 at most. In 27 cases on nine crystalline faces, a slab half as thick again moved it by 0.01 eV on average (1%) and 0.08 at most, but on rutile TiO₂(110) the thickness moved it by up to 0.3 eV (12%).", "adsorption_energy_eV": {"r²SCAN+rVV10": -0.4, "rev-vdW-DF2": -0.31, "RPBE-D3": -0.29, "HSE06-D3": -0.37, "ωB97M-V": -0.4}, "agreement": "The 5 functionals agree on the sign. They span 0.11 eV, or 28% of r²SCAN+rVV10's value.", "lower_product_from_another_start": {"about": "So in r²SCAN+rVV10 the whole adsorbate is at best metastable. The barrier to this wasn't calculated and may be high, and other products may lie lower.", "binding": "It is split into Cl (bonded to the surface's In) and H (bonded to the surface's O). Within the adsorbate 1 Cl–H bond opened.", "energy_from_the_same_zero_eV": {"r²SCAN+rVV10": -2.81, "rev-vdW-DF2": -2.44, "RPBE-D3": -2.3, "HSE06-D3": -2.8, "ωB97M-V": -2.87}}, "in_r²SCAN+rVV10": {"geometry": {"about": "A bond here is a distance within 0.4 Å of the sum of two covalent radii, or 0.3 Å with H.", "binding": "No atom of it is within bonding distance of the surface, and it has no ordinary hydrogen bond.", "pair_that_comes_nearest_to_a_bond_ang": {"adsorbate Cl to surface In": 3.18}, "height_of_its_lowest_Cl_over_the_outermost_O_ang": 1.41, "its_most_changed_bonds_free_and_adsorbed_ang": {"Cl–H": [[1.278, 1.285]]}, "largest_move_in_the_slab_but_for_H_ang": {"In": 0.03}, "shortest_distance_to_its_periodic_images_ang": 13.07}, "parts_of_the_energy_eV": {"straining_the_slab": 0.01, "straining_the_adsorbate": 0.0, "joining_the_two_in_those_shapes": -0.41}, "rVV10's_term_within_the_whole_eV": -0.15, "bader_charges_e": {"net_on_the_adsorbate's_atoms": 0.02}, "dipole_of_the_free_adsorbate_debye": 1.12, "shift_of_the_vacuum_level_on_adsorption_eV": -0.16, "vibrations": {"about": "Harmonic and unscaled. The slab is fixed. Modes against the surface are rough, and those under 100 cm⁻¹ aren't listed.", "free_per_cm": [2974], "adsorbed_per_cm": [2906, 284, 236], "change_of_zero_point_energy_on_adsorption_eV": 0.04}, "structure": {"about": "In Å, from the slab's nearest atom, with z along the outward normal.", "cell_ang": [[14.324, 0.0, 0.0], [-7.162, 12.405, 0.0], [0.0, 0.0, 25.0]], "adsorbate": ["Cl -0.58 -1.95 2.81", "H 0.17 -0.93 3.03"], "nearest_atoms_of_the_slab": ["O 0.00 0.00 0.00", "In -1.87 -0.94 0.08", "In 0.25 -4.23 0.44", "In 2.16 -0.71 0.27", "O -1.49 -4.95 1.40", "O -1.21 -2.94 -0.47", "O -3.50 -2.00 0.88", "O 2.26 1.27 0.90", "O 1.69 -2.74 -0.22", "In -3.08 -4.01 0.29"]}}, "orbital_levels_from_the_vacuum_eV": {"about": "A thin slab's edges differ from a thick crystal's, and may be those of either face. An empty level within 1.2 eV of the vacuum is left out.", "r²SCAN+rVV10": {"clean_slab_over_the_whole_zone": {"highest_filled": -6.5, "lowest_empty": -5.09}, "free_adsorbate": {"highest_filled": -8.34}, "with_the_adsorbate_on_the_mesh": {"highest_filled": -6.35, "lowest_empty": -4.92, "shares_of_those_on_the_adsorbate": [0.0, 0.01]}}, "HSE06": {"clean_slab_over_the_whole_zone": {"highest_filled": -7.18, "lowest_empty": -4.79}, "free_adsorbate": {"highest_filled": -9.09}, "with_the_adsorbate_on_the_mesh": {"highest_filled": -7.04, "lowest_empty": -4.64, "shares_of_those_on_the_adsorbate": [0.0, 0.01]}}}, "runs_below": "They are those on the slab with its adsorbate, and any that ran out of memory. The references' had like inputs, and are left out with their warnings. The first steps were stopped after six on purpose, which the DFT code can call a failure.", "run_times": ["search for poses with the learned potential PET-MAD-S 1.6.0 and D3 (122 atoms): 1,328 s on 16 vCPUs (AMD EPYC).", "r²SCAN+rVV10 first steps from several poses in the DFT code, 6 runs (122 atoms): 145 to 545 s each on 8 vCPUs (AMD EPYC).", "r²SCAN+rVV10 relaxation, 6 runs (122 atoms): 59 to 371 s each on 8 vCPUs (AMD EPYC).", "relaxations with a learned potential, and not DFT (122 atoms): 16 s on one shared H100.", "r²SCAN+rVV10 forces at displaced structures, for vibrations, in the DFT code (122 atoms): 478 s on 8 vCPUs (AMD EPYC).", "r²SCAN+rVV10 single point, 2 runs (122 atoms): 239 to 288 s each on 8 vCPUs (AMD EPYC).", "rev-vdW-DF2 and RPBE single points, 2 runs (122 atoms): 52 to 76 s each on 8 vCPUs (AMD EPYC).", "HSE06 single point, 2 runs (122 atoms): 15 to 16 s each on one H200.", "ωB97M-V single point, 2 runs (122 atoms): 23 to 26 s each on one H200."]}